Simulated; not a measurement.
{"formula": "Sc2Mg3Au2Zn", "space_group": "P-4m2", "property": "electric field gradients and quadrupole couplings", "method": {"name": "r²SCAN", "program": "dft", "known_error": "These runs use's own PAW data, which differ from the ground state's."}, "notes": ["The gradients are for atoms at rest. Vzz is the tensor's principal value of largest size. A coupling is the size of eQVzz/h, for the isotope's tabulated quadrupole moment Q (Stone, IAEA, INDC(NDS)-0833, 2021). A site's number counts its element's sites in the structure's order.", "Spin–orbit coupling is left out, which can move the gradients at and beside Au. In our tests it moved some heavy elements' by next to nothing, and Bi's in Bi₂Se₃ by over half."], "caution": "Some of these results are doubtful; see the notes after them.", "values": {"sites": {"Sc": {"Vzz_1e21_V_per_m2": 0.21, "asymmetry": 0.52, "isotope": "45Sc", "quadrupole_coupling_size_MHz": 1.09, "highest_NQR_line_MHz": 0.227}, "Mg1": {"Vzz_1e21_V_per_m2": 0.07, "asymmetry": 0.0, "isotope": "25Mg", "quadrupole_coupling_size_MHz": 0.36, "highest_NQR_line_MHz": 0.108}, "Mg2": {"Vzz_1e21_V_per_m2": -0.08, "asymmetry": 0.78, "isotope": "25Mg", "quadrupole_coupling_size_MHz": 0.394, "highest_NQR_line_MHz": 0.108}, "Au1": {"Vzz_1e21_V_per_m2": 7.85, "asymmetry": 0.0, "Vzz_axis": "along c", "isotope": "197Au", "quadrupole_coupling_size_MHz": 104, "highest_NQR_line_MHz": 51.9}, "Au2": {"Vzz_1e21_V_per_m2": -8.99, "asymmetry": 0.0, "Vzz_axis": "along c", "isotope": "197Au", "quadrupole_coupling_size_MHz": 119, "highest_NQR_line_MHz": 59.4}, "Zn": {"Vzz_1e21_V_per_m2": null}}}, "structure": {"cell": {"a": 4.69, "c": 6.752}, "sites": [["Sc", "2g", 0, 0.5, 0.2637], ["Mg", "1a", 0, 0, 0], ["Mg", "2g", 0, 0.5, 0.7426], ["Au", "1b", 0.5, 0.5, 0], ["Au", "1d", 0, 0, 0.5], ["Zn", "1c", 0.5, 0.5, 0.5]], "relaxed_in": "r²SCAN", "starting_structure": "a calculated one from the Open Quantum Materials Database"}, "ground_state": {"method": "r²SCAN", "program": "dft", "energy_above_hull_meV_per_atom": 49, "magnetic_order": "none"}, "notes_on_the_results": {"notes": ["In 10²¹ V/m², Vzz comes out as +0.17 (asymmetry 0.00) at Zn. That isn't given as a value, since it changes much with the k-points.", "At Au1, a coarser mesh of k-points changes the gradient by 8%.", "By Löwdin's projections in the DFT code, Au1's d orbitals hold 9.68 electrons, and dxy + dx²−y² − (dxz + dyz)/2 − dz² is −0.01, with z along the axis of Vzz; Au2's d orbitals hold 9.66 electrons, and dxy + dx²−y² − (dxz + dyz)/2 − dz² is +0.01, with z along the axis of Vzz. These counts move charge from anions to cations, so they compare only between sites with like neighbours, and to about 0.03 electron. A positive imbalance makes Vzz more positive, but uneven p orbitals, which aren't counted, often outweigh it.", "The gradient at Au1 and Au2 is less sure than the known error says. Those of linear gold(I) were 11 to 38% too small, and those of square-planar gold(III) up to 1.9 mm/s off, most of all where the measured one is near zero.", "At Sc, Mg1 and Mg2, a coarser mesh of k-points may change the gradient by up to a quarter, or by 0.04 × 10²¹ V/m² where it is small."]}, "run_times": {"this_property": ["r²SCAN single point with electric field gradients (8 atoms, 2,592 k-points): 76 s on 4 vCPUs (Intel Xeon).", "r²SCAN single point with electric field gradients on a coarser k-mesh as a check (8 atoms, 1,280 k-points): 66 s on 4 vCPUs (Intel Xeon).", "r²SCAN single point (8 atoms, 576 k-points): 29 s on 4 vCPUs (AMD EPYC).", "Together these used 11 vCPU-minutes."]}}